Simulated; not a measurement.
{"formula": "Na2CeSnCl8", "space_group": "P2/m", "property": "magnetic ground state among collinear orders", "method": {"name": "r²SCAN+rVV10", "program": "dft", "known_error": "On compounds of Ce, Yb and the actinides in our tests, it told rightly whether a magnet has a net moment or is an antiferromagnet in 29 of 41, and gave moments to 30 of 43 that have no magnetic order. Its competing phases and elements may have used any of our builds. Put on one zero, their energies agreed within 0.13 meV per atom in nine of ten, but about one magnetic run in fifty ended in another state."}, "notes": ["The moments are spins alone, and a site's is that within a sphere whose radius is about 0.4 of its atom's shortest bond.", "A label such as Cl2 counts that element's sites, in the structure's order.", "The values with spin–orbit coupling rest on a further run, with no atom moved and the spins started along c. All the others leave it out. A small change in Ce's spin doesn't show that the coupling matters little.", "The polarisation is averaged over about 0.1 eV.", "r²SCAN leaves the 4f electron of trivalent Ce at the Fermi level, which can make an insulator a metal. A partly filled 4f shell has several states in r²SCAN, and a calculation can end in one that is up to 0.1 eV per atom above the lowest.", "Without a U, r²SCAN+rVV10 can turn an insulating oxide or halide with moments into a metal.", "r²SCAN+rVV10 can give a metal moments that are too large, or that the real one lacks, and can choose the wrong order.", "The moment on Ce is the spin alone, without the orbital moment, which opposes the spin and is usually larger."], "caution": "Some of these results are doubtful; see the notes after them.", "values": {"magnetic_order": "ferromagnetic", "kind_of_order_is_decided_in_this_method": true, "net_moment_μB_per_formula_unit": 1.49, "magnetisation_T": 0.053, "site_moments_μB": {"Ce": 0.8, "Sn": 0.17, "Cl2": 0.11, "Cl3": 0.03}, "spin_polarisation_at_fermi_level_percent": 46, "with_spin_orbit": {"sizes_of_spin_moments_μB": {"Ce": 0.71}, "net_spin_moment_μB_per_formula_unit": 0.62}, "without_it_on_the_same_k_points": {"sizes_of_spin_moments_μB": {"Ce": 0.77}, "net_spin_moment_μB_per_formula_unit": 0.79}, "list_of_orders": [{"order": "spins opposed in all of the Ce–Ce pairs at 6.15 Å, none at 6.40 Å and none at 8.41 Å", "energy_meV_per_magnetic_atom": -2.1}, {"order": "spins opposed in none of the Ce–Ce pairs at 6.15 Å, all at 6.40 Å and none at 8.41 Å", "energy_meV_per_magnetic_atom": -1.1}, {"order": "spins opposed in all of the Ce–Ce pairs at 6.15 Å, all at 6.40 Å and none at 8.41 Å", "energy_meV_per_magnetic_atom": -0.2}, {"order": "parallel spins (0.6 μB on Ce)", "energy_meV_per_magnetic_atom": 0}]}, "structure": {"cell": {"a": 6.168, "b": 8.34, "c": 6.407, "beta": 92.35}, "sites": [["Na", "2i", 0, 0.2538, 0], ["Ce", "1g", 0.5, 0, 0.5], ["Sn", "1h", 0.5, 0.5, 0.5], ["Cl", "2m", 0.2385, 0, 0.1578], ["Cl", "2n", 0.2433, 0.5, 0.1706], ["Cl", "4o", 0.2678, 0.2541, 0.6546]], "relaxed_in": "r²SCAN+rVV10", "starting_structure": "a calculated one from the Alexandria database"}, "ground_state": {"method": "r²SCAN+rVV10", "program": "dft", "energy_above_hull_meV_per_atom": 108}, "notes_on_the_results": {"notes": ["By their coarse meshes of k-points, the list's energies can be several meV off.", "This is the lowest state found from nine collinear starts. The list's distances and energies, per Ce, are from rougher runs with fewer k-points, on the structure relaxed from parallel spins. With the two compared states relaxed and with the full k-points, the best other state (spins opposed in none of the pairs at 6.15 Å, all at 6.40 Å and all at 8.41 Å) lies 7.1 meV per Ce higher. The list leaves out further states, from +0.2 up.", "The ground state's Fermi level lies about 0.4 eV below a gap of about 0.5 eV, with 1 hole between them for every 12 atoms. The majority spin has a gap of 0.95 eV, with the Fermi level within 0.05 eV of its lower edge.", "Spin–orbit coupling takes the ground state's density of states at the Fermi level from 0.59 to 0.16 per eV per atom. So large a change may come from a sharp peak, and is then unreliable."]}}